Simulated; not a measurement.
{"reaction": "TeMe(hmds) → TeMe + hmds", "what": "Loss of hmds from (bis(trimethylsilyl)amido)(methyl)tellurium as a radical, in the gas", "ligands": {"Me": "methyl", "hmds": "bis(trimethylsilyl)amido"}, "about": "Each species is calculated as one uncharged molecule in vacuum, in its lowest form found, whatever its form in a real solid, liquid or vapour. Molecules are chosen to fill series, and some have never been made.", "series": ["Loss of hmds from MMe(hmds) as a radical, in the gas", "Loss of X from TeMeX as a radical, in the gas", "Loss of hmds from Te(hmds)Z as a radical, in the gas"], "method": {"program": "The DFT code, in Gaussian basis sets, with all electrons and scalar relativity (X2C).", "structures": "Shapes, conformers and spins were searched with the learned potential OrbMol-v2. The lowest few of each spin were then relaxed in PBE0-D3(BJ), which also gave the harmonic vibrations. That used x2c-TZVPPall on C and H, and the energies' basis on other atoms.", "energies": "Single points on those structures, each with a search for lower electronic states, in x2c-TZVPPall (quadruple zeta from K on) with added diffuse functions, and with no counterpoise correction. Open shells are unrestricted, and so is a singlet where that lowers it. Each species has the spin that is lowest in ωB97M-V, which is the main method. ωB97M(2) is a double hybrid.", "CCSD(T)": "On restricted Hartree–Fock orbitals, in x2c-TZVPPall, plus MP2's change on going to x2c-QZVPPall with added diffuse functions. Hf to Hg instead have cc-pwCVTZ-PP and cc-pwCVQZ-PP, with core potentials. The valence is correlated, with any shells just under it, and the rest is frozen. It isn't extrapolated to a complete basis.", "thermal_terms": "An ideal gas at 1 bar, of rigid rotors with PBE0-D3(BJ)'s unscaled harmonic vibrations. The entropy of modes under about 100 cm⁻¹ is damped by Grimme's formula. Only one conformer counts, so entropies and free energies of floppy molecules are rough. All the methods share these terms, and the spin–orbit shift.", "charges_and_bond_orders": "Intrinsic charges and spin populations come from the DFT code's own form of intrinsic atomic orbitals, and bond orders are Wiberg–Mayer indices in similar orbitals.", "spin_orbit_coupling": "Its shift is that of self-consistent two-component PBE0, in a triple-zeta basis with spin–orbit core potentials on heavy atoms. A light degenerate radical has its first-order lowering instead, and a free F, Cl or Br atom has its hydride's shift plus that lowering (an atom's from the DFT code's built-in PBE atom)."}, "check_against_measurements": "This reaction counts as unchecked, as the check had too few cases like it. On 36 measured main-group bond enthalpies (nearly all to H, halogens or alkyls, and none of them to Ga or In), ωB97M-V is off by a mean of 10 kJ/mol (3.1%), and passes the marks that were set beforehand.", "check_of_the_search": "Of 139 random reactions that were searched again, with 2.5 times the effort and other random starts, 0 of 263 species and 2 of 32 saddles came out over 4 kJ/mol lower. The largest fall in a barrier was 41 kJ/mol (13%). The reaction enthalpies moved by a mean of 0.1 kJ/mol (0.04%). That leaves out 1 whose repeat hadn't ended.", "doubts": ["TeMe has a degenerate ground state, whose spin–orbit lowering (about 22 kJ/mol to first order) is treated only roughly, and may be missed in part or wholly. Every method shares that error."], "products_less_reactants": {"enthalpy_at_298_K_kJ_per_mol": {"ωB97M-V": 236.4, "PBE0-D3(BJ)": 233.4, "r²SCAN-D4": 214.8, "ωB97M(2)": 250.1, "CCSD(T)": 247.6}, "agreement": "The 5 values agree on its sign. They span 35 kJ/mol, or 15% of ωB97M-V's.", "its_parts_kJ_per_mol": {"ωB97M-V electronic energy": 270.5, "spin–orbit shift": -23.0, "PBE0-D3(BJ) zero-point energy": -13.5, "heating to 298 K": 2.5}, "PBE0-D3(BJ)_entropy_at_298_K_J_per_mol_K": 197, "ωB97M-V_Gibbs_energy_at_1_bar_kJ_per_mol": {"298 K": 178, "500 K": 137, "700 K": 98}, "D3(BJ)_dispersion's_part_of_PBE0's_value_kJ_per_mol": 28.0}, "the_broken_bond_in_PBE0-D3(BJ)": {"ligand": "hmds", "distances_Å": {"Te–N": 2.042}, "bond_order": 0.89, "relaxed_force_constant_N_per_m": 265, "ligand's_intrinsic_charge_e": -0.33, "ligand's_Bader_charge_e": -0.45, "electronic_energy_to_part_the_unrelaxed_fragments_kJ_per_mol": 280, "their_relaxation_afterwards_kJ_per_mol": {"the rest": 0, "the ligand": -13}}, "ceilings_on_the_rate": {"method": "A rough ceiling, as no path was searched: the equilibrium constant, times the rate at which the two products would rejoin if every collision of hard spheres 5 Å across did so, and at most kT/h. A barrier to rejoining, a change of spin or the need to line up makes the real rate lower, perhaps by powers of ten. It's the forward rate alone, in the high-pressure limit, so a small molecule at a reactor's pressure can be far slower, and a surface far faster. The rates aren't checked against measurements, and an error of 10 kJ/mol changes one 8-fold at 300 °C. The methods share their entropies, whose error can be tenfold too, and isn't in the spread.", "200 °C": {"log10_of_the_rate_per_s": {"ωB97M-V": -6.1, "PBE0-D3(BJ)": -5.8, "r²SCAN-D4": -3.7, "ωB97M(2)": -7.6, "CCSD(T)": -7.4}, "spread_across_methods_in_powers_of_ten": 3.9, "in_ωB97M-V": {"set_by": "the products' parting", "ΔH_kJ_per_mol": 235, "log10_of_the_prefactor_of_exp(−ΔH/RT)_per_s": 19.8}}, "300 °C": {"log10_of_the_rate_per_s": {"ωB97M-V": -1.6, "PBE0-D3(BJ)": -1.3, "r²SCAN-D4": 0.4, "ωB97M(2)": -2.9, "CCSD(T)": -2.6}, "spread_across_methods_in_powers_of_ten": 3.2, "in_ωB97M-V": {"set_by": "the products' parting", "ΔH_kJ_per_mol": 234, "log10_of_the_prefactor_of_exp(−ΔH/RT)_per_s": 19.7}}, "400 °C": {"log10_of_the_rate_per_s": {"ωB97M-V": 1.5, "PBE0-D3(BJ)": 1.8, "r²SCAN-D4": 3.2, "ωB97M(2)": 0.5, "CCSD(T)": 0.7}, "spread_across_methods_in_powers_of_ten": 2.7, "in_ωB97M-V": {"set_by": "the products' parting", "ΔH_kJ_per_mol": 233, "log10_of_the_prefactor_of_exp(−ΔH/RT)_per_s": 19.6}}}, "species": [{"species": "TeMe(hmds)", "name": "(bis(trimethylsilyl)amido)(methyl)tellurium", "formula": "C7H21NSi2Te", "spin": "singlet", "starts_relaxed": {"by the learned potential": 32, "by DFT, until clearly higher": 2}, "in_PBE0-D3(BJ)": {"bonds_to_the_centre": [{"ligand": "Me", "count": 1, "distances_Å": {"Te–C": 2.131}, "bond_order": 0.97, "relaxed_force_constant_N_per_m": 219, "ligand's_intrinsic_charge_e": -0.15}, {"ligand": "hmds", "count": 1, "distances_Å": {"Te–N": 2.042}, "bond_order": 0.89, "relaxed_force_constant_N_per_m": 265, "ligand's_intrinsic_charge_e": -0.33}], "angles_degrees": {"C–Te–N": [97]}, "centre's_charge_e": {"intrinsic": 0.48, "Bader": 0.67}, "dipole_moment_D": 0.79, "highest_filled_level_eV": -5.85, "orbital_gap_eV": 4.99, "zero_point_energy_kJ_per_mol": 697.0, "entropy_at_298_K_J_per_mol_K": 595, "strongest_harmonic_infrared_bands_[cm⁻¹,km/mol]": [[837, 154], [861, 257], [884, 224], [983, 444], [1268, 158]], "atoms_Å": "Te 0.000 0.000 0.000; C 0.152 -1.212 -1.746; H -0.570 -2.022 -1.690; H 1.164 -1.618 -1.766; H -0.018 -0.599 -2.627; C -3.802 2.670 -1.389; Si -2.032 2.161 -1.052; C -1.150 2.118 -2.704; C -1.259 3.479 0.031; N -1.933 0.596 -0.278; Si -3.063 -0.396 0.615; C -2.866 -2.194 0.130; C -2.780 -0.213 2.457; C -4.842 0.069 0.259; H -3.770 3.608 -1.951; H -4.372 2.854 -0.478; H -4.343 1.941 -1.992; H -1.596 1.371 -3.366; H -1.238 3.091 -3.194; H -0.087 1.896 -2.597; H -0.204 3.273 0.222; H -1.328 4.460 -0.445; H -1.772 3.536 0.994; H -1.872 -2.578 0.367; H -3.594 -2.802 0.674; H -3.047 -2.334 -0.938; H -3.486 -0.828 3.021; H -1.770 -0.520 2.737; H -2.917 0.826 2.767; H -5.084 0.019 -0.803; H -5.106 1.061 0.626; H -5.478 -0.653 0.779"}}, {"species": "TeMe", "name": "methyltellurium", "formula": "CH3Te", "spin": "doublet", "⟨S²⟩_in_ωB97M-V": 0.753, "starts_relaxed": {"by the learned potential": 16, "by DFT, until clearly higher": 3}, "in_PBE0-D3(BJ)": {"bonds_to_the_centre": [{"ligand": "Me", "count": 1, "distances_Å": {"Te–C": 2.135}, "bond_order": 1.03, "relaxed_force_constant_N_per_m": 219, "ligand's_intrinsic_charge_e": -0.12}], "centre's_charge_e": {"intrinsic": 0.12, "Bader": 0.19}, "centre's_intrinsic_spin_population": 1.0, "dipole_moment_D": 1.29, "highest_filled_level_eV": -5.91, "orbital_gap_eV": 2.19, "zero_point_energy_kJ_per_mol": 91.1, "entropy_at_298_K_J_per_mol_K": 263, "strongest_harmonic_infrared_bands_[cm⁻¹,km/mol]": [[441, 16], [544, 4], [1250, 7], [1456, 10], [3070, 5]], "atoms_Å": "Te 0.000 0.000 0.000; C -0.967 1.304 1.387; H -1.546 2.053 0.854; H -0.231 1.764 2.041; H -1.639 0.683 1.980"}}, {"species": "hmds", "name": "bis(trimethylsilyl)aminyl radical", "formula": "C6H18NSi2", "smiles": "C[Si](C)(C)[N][Si](C)(C)C", "spin": "doublet", "⟨S²⟩_in_ωB97M-V": 0.754}], "run_times": ["search over shapes, conformers and spins, with the learned potential OrbMol-v2, 3 runs (5 to 32 atoms): 19 to 224 s each on 4 vCPUs (AMD EPYC, Intel Xeon).", "PBE0-D3(BJ) relaxations and vibrations, in the DFT code (32 atoms): 372 s on 16 vCPUs (AMD EPYC).", "single points in four functionals, with PBE0's charges and bond orders, in the DFT code (32 atoms): 254 s on 16 vCPUs (AMD EPYC).", "PBE0-D3(BJ) relaxations and vibrations, in the DFT code (5 atoms): 118 s on 4 vCPUs (AMD EPYC).", "single points in four functionals, with PBE0's charges and bond orders, in the DFT code (5 atoms): 47 s on 4 vCPUs (AMD EPYC).", "PBE0-D3(BJ) relaxations and vibrations, in the DFT code (27 atoms): 251 s on 8 vCPUs (AMD EPYC).", "single points in four functionals, with PBE0's charges and bond orders, in the DFT code (27 atoms): 218 s on 8 vCPUs (AMD EPYC).", "PBE0 single points without and with spin–orbit coupling, in the DFT code (32 atoms): 29 s on 16 vCPUs (AMD EPYC).", "CCSD(T) in a triple-zeta basis, and MP2 in a quadruple-zeta one, in the DFT code, 2 runs (27 to 32 atoms): 66 to 80 s each on one H200.", "PBE0 single points without and with spin–orbit coupling, in the DFT code (5 atoms): 15 s on 4 vCPUs (AMD EPYC).", "CCSD(T) in a triple-zeta basis, and MP2 in a quadruple-zeta one, in the DFT code (5 atoms): 40 s on 8 vCPUs (AMD EPYC).", "PBE0 single points without and with spin–orbit coupling, in the DFT code (27 atoms): 136 s on 8 vCPUs (AMD EPYC).", "PBE0-D3(BJ) single points of the two unrelaxed fragments, in the DFT code (27 atoms): 26 s on 8 vCPUs (AMD EPYC)."]}